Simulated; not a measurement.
{"what": "The least recoil energy that knocks Zn off a surface, as in sputtering and in the ion step of plasma atomic layer etching", "surface": "bare wurtzite ZnO(10-10)", "kick": "It's given to the Zn atom, 50° from the outward normal, towards one azimuth that was drawn at random from those with no atom straight ahead.", "series": "Other records change the material, its ending, the modifier, its coverage, the kicked atoms or the angle.", "method": "Born–Oppenheimer molecular dynamics in plane-wave PAW DFT, with r²SCAN in VASP, a cutoff of 400 eV and no dipole correction. It has Γ alone, Gaussian smearing of 0.08 eV, whose free energy it follows, and the PAW files O and Zn.", "search": "The kicked atoms are given one common velocity, and the rest start still, at 0 K. Velocity Verlet moves them on VASP's forces, with no thermostat and a time step that keeps each move under about 0.1 Å. As bonds stretch, the electrons are solved again from spin-polarised starts, and a lower state is taken. A trial near the threshold then goes back to about where that state became the lower. The energy that it still gains is added to the outward motion of the kicked atoms and their ligands. A trial ends once the leading atom has turned back, or has come clear, with whatever it carries, by 2.5 Å more than the covalent radii's sum and at least 4 Å, or by 0.8 Å less once it's over the whole slab and pulled by under 0.2 eV/Å. One that does neither in 1.6 ps or 700 steps, or that nears the slab's next image, counts as not leaving. One that is clear counts as leaving if it has energy to spare. That is its kinetic energy along the normal, less the binding that remains and the numerical drift of the total energy, of which a hot molecule, or one with atoms that weren't kicked, is charged only its rise's share. The binding comes from the slab and the fragment calculated apart, each neutral and as it stands. Kicks are tried until one that takes it off and one that doesn't lie within 6%. That assumes that a stronger kick never does less, which can fail where the atom runs into others or can take them with it. Where that seemed likely, a weaker kick was tried too.", "limits": "This is one site and one direction, and counts only the first flight. What leaves is taken to be neutral, and the electrons stay in their lowest state that was found. Their total spin is free to change, which a real flight may be too quick for, and would then cost more. There are no vibrations, which would spread the threshold, and no spin–orbit coupling, which would lower it for a heavy open-shell atom. It isn't the ion energy at which sputtering begins, since an ion passes on only part of its energy, and that has to be turned outwards.", "check_against_measurements": "Three thresholds in r²SCAN were checked against electron-beam damage. A threshold's largest part is the energy to free an atom, which was checked by 24 elements' cohesive energies, without zero-point or spin–orbit terms. In r²SCAN those are a mean of 0.36 eV (6%) off, and the differences between elements 0.51 eV (25%), of which 94% have the right sign. The three thresholds meet the marks that were set beforehand, and those differences miss theirs, of 20%. Neither check has a surface of this sort, so it's unchecked.", "slab": "Zn₆₄O₆₄, over 134 Å². The slab was cut from the bulk crystal, with 4 bilayers, of which the lowest 2 are held. Its back is bare and relaxed. Its lattice is r²SCAN+rVV10's, from our DFT code. Its free atoms were relaxed in r²SCAN in VASP, to a largest force of 0.03 eV/Å.", "threshold_in_r²SCAN": {"eV": 10.5, "between_eV": [10.25, 10.81], "found": "as the middle of those two kicks, to within 2.7%", "the_Zn_leaves_just_above_it_as": "Zn", "ratio_to_the_frozen_removal_energy": 1.63}, "the_kicked_atoms": {"about": "In r²SCAN, before the kick. Bonds are judged by distance, up to 1.25 times the covalent radii's sum, but none is counted between a compound's cations, and only one for an H on a non-metal. Bader's charges scatter by about 0.1 e between like atoms.", "kicked_mass_Da": 65.4, "depth_of_the_Zn_under_the_highest_atom_Å": 0.34, "bonds_to_the_rest_Å": {"Zn–O": [1.85, 1.92, 1.92]}, "in_the_way": "Going straight, a kicked Zn would pass 1.69 Å from O 104. They're 1.92 Å apart at rest, and their covalent radii sum to 1.88. So it probably has to squeeze past, and the threshold may not be a measure of its bonds alone.", "Bader_charges_e": {"the_kicked_Zn": 1.22, "mean_of_the_atoms_that_hold_it": {"O": -1.24}}, "the_slab's_gap_on_these_k_points_eV": 1.25}, "frozen_removal_energy": {"about": "The energy to take the kicked atoms far away with every atom frozen, theirs and the slab's, as single points on the r²SCAN structure. The slab and the free atoms are each neutral, and each the lowest that a few starting spins led to. The other methods start from r²SCAN's electronic states, and only rVV10 has long-range dispersion. Nothing relaxes, so it's more than a desorption energy.", "eV": {"r²SCAN": 6.45, "r²SCAN+rVV10": 6.67, "PBEsol": 6.28, "RPBE": 4.79, "HSE06": 6.75}, "the_methods": "agree that it costs energy", "spread_eV": 1.96, "spread_%_of_r²SCAN's": 30.3, "moments_in_r²SCAN_μB": {"free Zn": 0, "the slab that is left": 1.94}}, "trials_in_r²SCAN": [{"kick_eV": 10.25, "outcome": "the Zn turned back", "after_fs": 241, "steps_calculated": 91, "highest_rise_Å": 3.09, "gained_by_changes_of_spin_state_eV": 0.04, "drift_of_the_total_energy_%_of_the_kick": 1.9}, {"kick_eV": 10.81, "outcome": "Zn leaves", "after_fs": 217, "steps_calculated": 86, "highest_rise_Å": 4.02, "kinetic_energy_along_the_normal_eV": 0.34, "binding_that_remains_eV": 0.07, "spare_eV": 0.09, "gained_by_changes_of_spin_state_eV": 0.01, "drift_of_the_total_energy_%_of_the_kick": 1.7}, {"kick_eV": 11.18, "outcome": "Zn leaves", "after_fs": 177, "steps_calculated": 74, "highest_rise_Å": 3.88, "kinetic_energy_along_the_normal_eV": 0.66, "binding_that_remains_eV": 0.07, "spare_eV": 0.44, "gained_by_changes_of_spin_state_eV": 0.01, "drift_of_the_total_energy_%_of_the_kick": 1.3}, {"kick_eV": 12.2, "outcome": "Zn leaves", "after_fs": 142, "steps_calculated": 68, "highest_rise_Å": 3.81, "kinetic_energy_along_the_normal_eV": 1.33, "binding_that_remains_eV": 0.07, "spare_eV": 1.17, "gained_by_changes_of_spin_state_eV": 0.01, "drift_of_the_total_energy_%_of_the_kick": 0.8}, {"kick_eV": 14.52, "outcome": "Zn leaves", "after_fs": 116, "steps_calculated": 66, "highest_rise_Å": 3.9, "kinetic_energy_along_the_normal_eV": 2.7, "binding_that_remains_eV": 0.06, "spare_eV": 2.55, "gained_by_changes_of_spin_state_eV": 0.02, "drift_of_the_total_energy_%_of_the_kick": 0.6}], "the_slowest_flight_that_left": {"about": "In r²SCAN, after the kick of 10.81 eV. The rise, the kinetic energy and the pull are along the normal, for the centre of mass of the kicked atoms with any ligands that hung on them, less any that have broken away. Their moment is that within the PAW spheres, which hold only part of it.", "columns": ["fs", "rise_Å", "kinetic_energy_eV", "the_cell's_potential_energy_eV", "pull_back_eV_per_Å", "moment_μB"], "rows": [[14.52, 0.53, 4.4, 1.77, 0.54, 0.0], [29.77, 1.05, 3.38, 4.13, 2.84, 0.0], [45.56, 1.51, 2.48, 5.38, 1.66, 0.34], [65.9, 2.01, 1.61, 6.47, 1.61, 0.32], [94.42, 2.54, 0.88, 6.89, 0.97, 0.2], [127.39, 3.01, 0.58, 7.09, 0.49, 0.09], [169.39, 3.52, 0.41, 6.86, 0.25, 0.01], [217.39, 4.02, 0.34, 6.85, 0.13, 0.0]], "hardest_pull_eV_per_Å": 2.84, "at_a_rise_of_Å": 1.05, "as_Zn_comes_clear": {"angle_from_the_normal_deg": 69, "kinetic_energy_of_its_sideways_motion_eV": 2.44, "kinetic_energy_of_the_slab_eV": 1.37, "largest_move_of_an_atom_of_the_slab_Å": 0.9}}, "least_energy_of_a_particle_that_could_give_the_kick": {"about": "By the kinematics of one elastic head-on collision, from the r²SCAN threshold. They hold only for one direct hit from behind the atom, as by an electron that has crossed a thin foil, and aren't thresholds for a plasma's ions.", "an_ion_eV": {"He": 48.4, "Ne": 14.6, "Ar": 11.2, "Kr": 10.7, "Xe": 11.9}, "an_electron_keV": 252.0}, "tests_of_the_method": {"The frozen removal energy in r²SCAN on a shifted 2×2 mesh": {"eV": 6.58, "difference_eV": 0.13, "difference_%": 2.0}}, "structure": {"about": "In Å, with atoms counted from 0.", "cell": [[12.903, 0.0, 0.0], [0.0, 10.392, 0.0], [0.0, 0.0, 23.3]], "symbols": ["Zn", "Zn", "Zn", "Zn", "Zn", "Zn", "Zn", "Zn", "O", "O", "O", "O", "O", "O", "O", "O", "Zn", "Zn", "Zn", "Zn", "Zn", "Zn", "Zn", "Zn", "O", "O", "O", "O", "O", "O", "O", "O", "Zn", "Zn", "Zn", "Zn", "Zn", "Zn", "Zn", "Zn", "O", "O", "O", "O", "O", "O", "O", "O", "Zn", "Zn", "Zn", "Zn", "Zn", "Zn", "Zn", "Zn", "O", "O", "O", "O", "O", "O", "O", "O", "Zn", "Zn", "Zn", "Zn", "Zn", "Zn", "Zn", "Zn", "O", "O", "O", "O", "O", "O", "O", "O", "Zn", "Zn", "Zn", "Zn", "Zn", "Zn", "Zn", "Zn", "O", "O", "O", "O", "O", "O", "O", "O", "Zn", "Zn", "Zn", "Zn", "Zn", "Zn", "Zn", "Zn", "O", "O", "O", "O", "O", "O", "O", "O", "Zn", "Zn", "Zn", "Zn", "Zn", "Zn", "Zn", "Zn", "O", "O", "O", "O", "O", "O", "O", "O"], "positions": [[1.607, 5.359, 2.344], [1.607, 0.163, 2.344], [4.833, 5.359, 2.344], [4.833, 0.163, 2.344], [8.059, 5.359, 2.344], [8.059, 0.163, 2.344], [11.284, 5.359, 2.344], [11.284, 0.163, 2.344], [1.611, 1.972, 2.0], [1.611, 7.168, 2.0], [4.837, 1.972, 2.0], [4.837, 7.168, 2.0], [8.062, 1.972, 2.0], [8.062, 7.168, 2.0], [11.288, 1.972, 2.0], [11.288, 7.168, 2.0], [12.901, 2.578, 2.815], [12.901, 7.774, 2.815], [3.224, 2.578, 2.815], [3.224, 7.774, 2.815], [6.45, 2.578, 2.815], [6.45, 7.774, 2.815], [9.676, 2.578, 2.815], [9.676, 7.774, 2.815], [12.897, 4.541, 2.964], [12.897, 9.737, 2.964], [3.22, 4.541, 2.964], [3.22, 9.737, 2.964], [6.446, 4.541, 2.964], [6.446, 9.737, 2.964], [9.672, 4.541, 2.964], [9.672, 9.737, 2.964], [-0.001, 5.179, 4.878], [-0.001, 10.376, 4.878], [3.225, 5.179, 4.878], [3.225, 10.376, 4.878], [6.45, 5.179, 4.878], [6.45, 10.376, 4.878], [9.676, 5.179, 4.878], [9.676, 10.376, 4.878], [0.003, 1.941, 4.765], [0.003, 7.137, 4.765], [3.228, 1.941, 4.765], [3.228, 7.137, 4.765], [6.454, 1.941, 4.765], [6.454, 7.137, 4.765], [9.68, 1.941, 4.765], [9.68, 7.137, 4.765], [1.616, 2.556, 5.675], [1.616, 7.752, 5.675], [4.841, 2.556, 5.675], [4.841, 7.752, 5.675], [8.067, 2.556, 5.675], [8.067, 7.752, 5.675], [11.293, 2.556, 5.675], [11.293, 7.752, 5.675], [1.612, 4.53, 5.758], [1.612, 9.726, 5.758], [4.838, 4.53, 5.758], [4.838, 9.726, 5.758], [8.064, 4.53, 5.758], [8.064, 9.726, 5.758], [11.289, 4.53, 5.758], [11.289, 9.726, 5.758], [1.612, 5.161, 7.647], [1.612, 10.357, 7.647], [4.838, 5.161, 7.646], [4.838, 10.357, 7.647], [8.063, 5.161, 7.647], [8.063, 10.358, 7.647], [11.289, 5.161, 7.647], [11.289, 10.357, 7.647], [1.612, 1.941, 7.566], [1.612, 7.137, 7.566], [4.837, 1.94, 7.566], [4.838, 7.137, 7.566], [8.063, 1.941, 7.566], [8.063, 7.136, 7.566], [11.289, 1.941, 7.565], [11.289, 7.137, 7.566], [-0.001, 2.588, 8.458], [-0.001, 7.785, 8.458], [3.225, 2.588, 8.458], [3.225, 7.785, 8.458], [6.45, 2.588, 8.457], [6.451, 7.784, 8.458], [9.677, 2.589, 8.457], [9.676, 7.784, 8.458], [-0.001, 4.548, 8.571], [-0.001, 9.744, 8.571], [3.225, 4.547, 8.571], [3.225, 9.744, 8.571], [6.45, 4.548, 8.571], [6.451, 9.744, 8.571], [9.676, 4.548, 8.571], [9.676, 9.743, 8.571], [12.902, 5.169, 10.527], [-0.001, 10.365, 10.527], [3.225, 5.169, 10.527], [3.225, 10.365, 10.527], [6.452, 5.169, 10.527], [6.45, 10.365, 10.527], [9.676, 5.169, 10.527], [9.677, 10.365, 10.527], [-0.002, 1.943, 10.379], [12.902, 7.139, 10.379], [3.225, 1.943, 10.379], [3.224, 7.139, 10.379], [6.449, 1.943, 10.378], [6.451, 7.139, 10.379], [9.677, 1.943, 10.378], [9.675, 7.139, 10.379], [1.611, 2.751, 11.026], [1.612, 7.949, 11.026], [4.837, 2.754, 11.026], [4.838, 7.946, 11.026], [8.063, 2.749, 11.026], [8.063, 7.95, 11.025], [11.289, 2.753, 11.025], [11.289, 7.947, 11.026], [1.612, 4.568, 11.366], [1.612, 9.766, 11.366], [4.838, 4.57, 11.367], [4.838, 9.763, 11.366], [8.064, 4.566, 11.364], [8.063, 9.767, 11.367], [11.289, 4.57, 11.367], [11.29, 9.764, 11.366]], "held_atoms": [0, 1, 2, 3, 4, 5, 6, 7, 8, 9, 10, 11, 12, 13, 14, 15, 16, 17, 18, 19, 20, 21, 22, 23, 24, 25, 26, 27, 28, 29, 30, 31, 32, 33, 34, 35, 36, 37, 38, 39, 40, 41, 42, 43, 44, 45, 46, 47, 48, 49, 50, 51, 52, 53, 54, 55, 56, 57, 58, 59, 60, 61, 62, 63], "kicked_atoms": [112], "direction_of_the_kick": [-0.56, -0.522, 0.643], "moves_of_over_0.2_Å_by_the_end_of_the_trial_at_10.81_eV": {"Zn 65": [-0.1, -0.19, 0.07], "Zn 96": [-0.18, -0.25, 0.06], "Zn 97": [-0.05, 0.08, 0.21], "Zn 99": [-0.18, -0.01, 0.16], "Zn 101": [-0.21, -0.08, 0.03], "O 104": [-0.39, -0.13, 0.01], "O 105": [-0.2, -0.15, -0.12], "O 106": [0.17, -0.14, -0.06], "Zn 112": [-4.0, -4.45, 4.02], "Zn 113": [-0.09, -0.29, 0.03], "Zn 118": [-0.08, -0.05, 0.2], "O 120": [0.0, 0.9, 0.1], "O 121": [-0.19, -0.27, 0.03], "O 123": [-0.17, -0.1, 0.1], "O 126": [-0.21, -0.05, 0.06], "O 127": [-0.07, -0.16, 0.09]}}, "run_times": ["r²SCAN relaxation in VASP (128 atoms): 936 s on 32 vCPUs (AMD EPYC).", "single point in VASP (r²SCAN), 8 runs (127 to 128 atoms): 194 to 2,535 s each on 32 vCPUs (AMD EPYC, Intel Xeon).", "single points of a free atom or molecule in VASP, in several spin states (r²SCAN) (1 atoms): 25 s on 16 vCPUs (AMD EPYC).", "a leg of a r²SCAN trajectory in VASP, 22 runs (128 atoms): 1,198 to 6,337 s each on 32 vCPUs (AMD EPYC, Intel Xeon).", "single points in VASP (r²SCAN, r²SCAN+rVV10, PBEsol, RPBE), 2 runs (127 to 128 atoms): 710 to 1,244 s each on 32 vCPUs (AMD EPYC).", "single points of a free atom or molecule in VASP, in several spin states (r²SCAN, r²SCAN+rVV10, PBEsol, RPBE) (1 atoms): 69 s on 16 vCPUs (AMD EPYC).", "r²SCAN single point in VASP, with Bader's charges by critic2 (128 atoms): 149 s on 32 vCPUs (AMD EPYC).", "single points in VASP (r²SCAN, HSE06), 2 runs (127 to 128 atoms): 1,143 to 3,979 s each on 32 vCPUs (AMD EPYC).", "single points of a free atom or molecule in VASP, in several spin states (r²SCAN, HSE06) (1 atoms): 53 s on 16 vCPUs (AMD EPYC)."]}